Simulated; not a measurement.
{"formula": "K2Ce(NO3)6", "space_group": "P2_1/c", "property": "orbital make-up of the electronic states", "method": {"name": "r²SCAN, with Löwdin's projections of the states", "program": "our DFT code", "known_error": "In our tests on 61 crystals, our DFT code and VASP agreed within 0.05 eV on a centre and 1 point on a share nine times in ten, but another choice of orbitals often changes a share by 10 to 60% of itself, and typically moves a centre by 0.1 eV, or by 0.3 for an early metal's d and 0.7 for a metal's p."}, "notes": ["Our DFT code projects the states on free atoms' orbitals, made orthogonal by Löwdin's method, and our own script averages over energy, so counts and shares are approximate.", "A shell's centre is the mean energy of the middle 80% of its filled states, over all its element's atoms, and its marks are the means around their 10% and 90% points. Its count includes its share of the bonds, so a formally empty shell has one too.", "What a shell has below the lowest energy that is counted, as in the 2s bands of N, O and F, is left out, so its count can be short.", "Energies are from the valence-band top, and states are counted down to −12 eV, or −17 for K 3p. A shell may have gaps between its marks, so its centre is a mean and needn't be a level. Weight in a distant band can pull a mark far out, and the centre too.", "The shares of the highest filled and the lowest empty state are means over any states that are degenerate with them. Those within 0.3 eV can differ, since a flatter band nearby can outweigh that state.", "The rest of the states lies in shells that aren't named, such as most elements' outer s, or in no orbital, as between the atoms. Most metals' empty p shells aren't projected on, so their neighbours' counts and shares take in part of that weight.", "The d shell of Ce is wide enough to take in part of the neighbours' states, so its weight in the filled states can be too high.", "These states are calculated without spin–orbit coupling, which would split Ce 4f.", "The remaining notes are on the crystal's structure and ground state.", "The gap in r²SCAN is typically 20 to 30% too narrow, by our tests."], "structure": {"cell": {"a": 8.348, "b": 6.717, "c": 14.871, "beta": 122.29}, "sites": [["K", "4e", 0.3882, 0.2174, 0.3407], ["Ce", "2a", 0, 0, 0], ["N", "4e", 0.1042, 0.7163, 0.8872], ["N", "4e", 0.221, 0.7316, 0.1864], ["N", "4e", 0.3319, 0.2442, 0.0479], ["O", "4e", 0.0171, 0.1449, 0.1604], ["O", "4e", 0.0453, 0.715, 0.122], ["O", "4e", 0.1493, 0.6054, 0.8406], ["O", "4e", 0.1729, 0.7044, 0.9865], ["O", "4e", 0.2418, 0.224, 0.5928], ["O", "4e", 0.2886, 0.0855, 0.9927], ["O", "4e", 0.2976, 0.6133, 0.6748], ["O", "4e", 0.3145, 0.6087, 0.2547], ["O", "4e", 0.4517, 0.1428, 0.5549]], "relaxed_in": "r²SCAN", "starting_structure": "a measured one from the Crystallography Open Database"}, "values": {"filled_shells": {"K 3p": {"electrons_per_atom": 6.0, "centre_eV": -10.88, "lower_mark_eV": -10.9, "upper_mark_eV": -10.6}, "Ce 5d": {"electrons_per_atom": 1.4, "centre_eV": -3.8, "lower_mark_eV": -8.5, "upper_mark_eV": -0.3}, "Ce 4f": {"electrons_per_atom": 0.9, "centre_eV": -0.67, "lower_mark_eV": -3.4, "upper_mark_eV": 0.0}, "N 2p": {"electrons_per_atom": 1.8, "centre_eV": -7.32, "lower_mark_eV": -8.0, "upper_mark_eV": -6.7}, "O 2p": {"electrons_per_atom": 4.4, "centre_eV": -2.75, "lower_mark_eV": -7.9, "upper_mark_eV": -0.3}}, "shares_within_0.3_eV_of_the_valence_band_top_percent": {"O 2p": 92, "Ce 4f": 5, "Ce 5d": 2, "the rest": 1}, "shares_within_0.3_eV_of_the_conduction_band_bottom_percent": {"Ce 4f": 93, "O 2p": 6}, "shares_of_the_highest_filled_state_percent": {"O 2p": 90, "Ce 4f": 8, "the rest": 1}, "shares_of_the_lowest_empty_state_percent": {"Ce 4f": 98, "O 2p": 1}}, "ground_state": {"method": "r²SCAN", "program": "our DFT code", "energy_above_hull_meV_per_atom": 0, "magnetic_order": "none"}, "notes_on_the_results": {"notes": ["The highest energy at which K 3p holds most of the states is −10.82 eV, and the next band begins 0.90 eV above that."]}, "run_times": {"this_property": ["Our DFT code, r²SCAN single point with density of states (54 atoms, 36 k-points, 315-point k-mesh for the density of states): 3.1 min on 16 vCPUs (AMD EPYC)."]}}